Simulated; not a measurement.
{"formula": "Ga2Se2S", "space_group": "Cc", "property": "refractive index and optical absorption", "method": {"name": "r²SCAN by independent particles, moved to HSE06's gap, without excitons, local fields, phonons or spin–orbit coupling", "program": "dft", "known_error": "In our tests on 54 crystals with direct gaps over 1.2 eV, it missed the refractive index measured below the gap by 3% on average, while Abbe numbers were about a quarter too high, and absorption near the edge was often only half the measured."}, "notes": ["The onsets share the error of HSE06's gap. In our tests on 150 semiconductors to which it gave 1 to 4 eV, HSE06 missed the measured gap by 0.3 eV on average, and was up to about 1 eV too narrow in ionic ones.", "The remaining notes are on the crystal's structure and ground state.", "The gap in r²SCAN is typically 20 to 30% too narrow, by our tests."], "caution": "Some of these results are doubtful; see the notes after them.", "structure": {"cell": {"a": 11.644, "b": 6.607, "c": 7.24, "beta": 120.56}, "sites": [["Ga", "4a", 0, 0.0718, 0], ["Ga", "4a", 0.1558, 0.4101, 0.482], ["Se", "4a", 0.2063, 0.0881, 0.6332], ["Se", "4a", 0.3614, 0.3937, 0.1094], ["S", "4a", 0.0328, 0.4127, 0.107]], "relaxed_in": "r²SCAN", "starting_structure": "a calculated one from the Open Quantum Materials Database"}, "values": {"refractive_index_at_long_wavelengths": 2.53, "electronic_permittivity": 6.42, "refractive_index_at_589_nm": 2.76, "refractive_index_at_589_nm_by_polarisation": {"at 3° from a": 2.7, "along b": 2.74, "nearly perpendicular to the ab plane": 2.83}, "birefringence_at_long_wavelengths": 0.069, "birefringence_at_589_nm": 0.126, "abbe_number": null, "onset_of_direct_absorption_at_1_per_μm_eV": 2.15, "onset_above_band_gap_eV": 0.14, "onset_of_direct_absorption_at_10_per_μm_eV": 3.33, "direct_absorption_at_589_nm_per_μm": 0.82, "efficiency_of_an_ideal_solar_cell_0.5_μm_thick_by_direct_absorption_percent": 17.6}, "ground_state": {"method": "r²SCAN", "program": "dft", "energy_above_hull_meV_per_atom": 15, "magnetic_order": "none"}, "notes_on_the_results": {"notes": ["Every transition is moved up by 0.51 eV, which makes the least direct gap 2.01 eV, as in HSE06. That is also its band gap.", "The transition across r²SCAN's least direct gap, at Γ, is allowed: its Kane energy 2|p|²/m is 1.82 eV, as a mean over polarisations.", "Some polarisation reaches 1 per μm at 2.03 eV, and at 2.74 eV all of them do, a spread of 0.71 eV. The first polarisation lies at 6° from c and the last at 20° from a, 85° apart.", "Up to 9 eV, the mean ε₂, smoothed by 0.1 eV, has a peak of 10 at 5.3 eV.", "Light of 589 nm lies above the direct gap, so the index there is the real part of a complex one, which we haven't tested and which can change fast with the wavelength. The mean index rises by 0.1572 from 656 to 486 nm, for an Abbe number of 11.2, which doesn't count, since the crystal absorbs at or near those wavelengths.", "Sunlight (AM1.5G) offers 14.3 mA/cm² above the band gap of 2.01 eV, of which a film 500 nm thick on a mirror, with no reflection at its front, absorbs 11.2. With only the radiative loss of a perfect absorber with that gap, a film's efficiency would be 17.6%.", "The remaining notes are on the crystal's structure and ground state.", "Another structure of this formula, one from OQMD in space group Cc too but with its atoms arranged differently, lies 11 meV per atom below the crystal."]}, "run_times": {"this_property": ["HSE06 single point with band energies (10 atoms, 48 k-points, bands at 2 k-points): 30 s on 16 vCPUs (AMD EPYC).", "r²SCAN single point with independent-particle optics (10 atoms, 72 k-points, 36-point k-mesh for the optics, 109 bands, k·p interpolation between the k-points): 60 s on 4 vCPUs (AMD EPYC).", "r²SCAN single point with independent-particle optics (10 atoms, 72 k-points, 1 k-point for the optics, 18 empty bands): 25 s on 4 vCPUs (AMD EPYC).", "Together these used 14 vCPU-minutes."]}}